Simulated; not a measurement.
{"formula": "CuMnI4", "space_group": "I-4", "property": "band gap", "method": {"name": "HSE06, without phonons or spin–orbit coupling", "program": "dft", "known_error": "In our tests HSE06 and r²SCAN disagreed on which magnets are half-metals, as on Co₂MnSi and Co₂FeSi, and we have no test of one spin's gap against measurement."}, "notes": ["HSE06 exaggerates a metal's splitting of the spins, and can make a half-metal of one that really has no such gap, or no moments.", "The calculation keeps the crystal's symmetry, so it could miss a gap that needs orbitals or charges to order, or atoms to pair.", "The remaining notes are on the crystal's structure and ground state.", "r²SCAN binds monovalent Cu in halides too weakly against divalent Cu and the metal, by 0.3 to 0.5 eV for each Cu atom in our tests against measurement. So it makes the real CuCl, CuBr and CuI unstable, and halides with less Cu too stable.", "r²SCAN+U+rVV10 can choose the wrong magnetic order, or give one to a crystal that really has none."], "caution": "The crystal's structure or ground state is in some doubt; see the notes after the results.", "structure": {"cell": {"a": 6.115, "c": 11.273}, "sites": [["Cu", "2a", 0, 0, 0], ["Mn", "2c", 0, 0.5, 0.25], ["I", "8g", 0.2639, 0.2385, 0.1213]], "relaxed_in": "r²SCAN+U+rVV10 (U = 1.7 eV on Mn)", "starting_structure": "a calculated one from the Alexandria database"}, "values": {"band_gap_eV": 0.0, "gap_of_one_spin_eV": 4.09, "sizes_of_the_largest_moments_within_atomic_spheres_μB": {"Mn": 4.47, "Cu": 0.38}}, "ground_state": {"method": "r²SCAN+U+rVV10", "program": "dft", "energy_above_hull_meV_per_atom": 75, "band_gap_eV": 0.0, "band_gap_with_spin_orbit_eV": 0.0, "magnetic_order": "ferrimagnetic"}, "notes_on_the_results": {"notes": ["It is a half-metal in HSE06: the minority spin has a gap of 4.09 eV, with the Fermi level about 0.7 eV above the gap's lower edge.", "In r²SCAN+U+rVV10 it is a half-metal too.", "The remaining notes are on the crystal's structure and ground state.", "The Mn ions lie on a symmetry axis and, by a rough count from the net moment, may have their d level partly filled. Uniform strains that split it led to no clearly lower state, but no run started from a Jahn–Teller distortion that alternates from ion to ion. So r²SCAN+U+rVV10 could have missed a gap that needs such a distortion, or an order of the orbitals or charges.", "The crystal comes out as a metal with its U, which suits insulators: a U favours moments, and an order of charges or orbitals that would open a gap can be missed."]}, "run_times": {"this_property": ["HSE06 single point with band energies, 2 runs (6 atoms, 75 k-points, bands at 8 k-points, spin-polarised): 52 to 86 s each on 16 vCPUs (Intel Xeon).", "PBEsol+U single point, 2 runs (6 atoms, 16 k-points, spin-polarised): 6 to 7 s each on 4 vCPUs (Intel Xeon).", "PBEsol+U search for the lowest filling of the orbitals (6 atoms, 16 k-points, spin-polarised, light settings): 7 s on 4 vCPUs (Intel Xeon).", "Together these used 38 vCPU-minutes."]}}